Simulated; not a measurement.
{"formula": "Tl2TcI2Cl4", "space_group": "C2/m", "property": "relaxed structure and formation energy", "method": {"name": "r²SCAN+rVV10", "program": "our DFT code"}, "notes": ["A learned potential took the relaxation's first steps, and DFT finished it. No distortion of lower symmetry was looked for, except any that an order of spins or orbitals brings, so the crystal may be unstable against one.", "The values with spin–orbit coupling rest on a further run, with no atom moved and the spins started along c. All the others leave it out. In our tests on six compounds, our DFT code and VASP differed by 0.01 eV per atom on average in the coupling's effect on the formation energy.", "The hull is built from a list of measured and predicted phases of these elements, in the same method. Most of those were relaxed by a learned potential and then loosely by DFT, which in a few left the potential's cell as it was.", "In our tests the cohesive energies of 22 transition metals missed by 0.4 eV per atom on average, and a compound carries its elements' errors in proportion.", "Without spin–orbit coupling, which lowers free atoms of Tl, Pb, Bi and Po, the cohesive energy is too high.", "The density takes Tc's mass number as 98.", "The formation energy is relative to hcp Tl, hcp Tc, solid I₂ and Cl₂ molecules.", "Our list of phases has no other structure of this formula, so none was compared.", "Technetium has no stable isotope, so this crystal is radioactive.", "Its gap is called direct or indirect in the zone of the magnetic cell, which is twice as large as the crystal's primitive cell and folds its bands.", "Without a U, the gap in r²SCAN+rVV10 of a compound with moments on an open d shell can be several times too narrow.", "r²SCAN+rVV10 can choose the wrong magnetic order, or give one to a crystal that really has none."], "values": {"formation_energy_eV_per_atom": -0.967, "energy_above_hull_meV_per_atom": 6, "cohesive_energy_eV_per_atom": 3.13, "band_gap_eV": 1.43, "gap_is_direct": false, "least_direct_gap_eV": 1.53, "density_g_per_cm3": 5.59, "volume_Å3_per_atom": 29.78, "magnetic_order": "antiferromagnetic", "kind_of_order_is_decided_in_this_method": true, "net_moment_μB_per_formula_unit": 0.0, "formation_energy_with_spin_orbit_eV_per_atom": -0.924, "band_gap_with_spin_orbit_eV": 1.34, "dimensions_of_bonding": 3, "is_polar": false, "nearest_neighbours_Å": {"Tc–Cl": 2.36, "Tc–I": 2.73, "Tl–Cl": 3.32}, "neighbours": {"Tl": "8 Cl (4 at 3.32 to 3.34 and 4 at 3.97 to 4.01 Å) and 4 I (1 at 3.53, 2 at 3.60 and 1 at 3.66 Å)", "Tc": "4 Cl at 2.36 Å and 2 I at 2.73 Å [TcCl₄I₂ octahedron]", "I": "1 Tc at 2.73 Å and 4 Tl (1 at 3.53, 2 at 3.60 and 1 at 3.66 Å)", "Cl": "1 Tc at 2.36 Å and 4 Tl (2 at 3.32 to 3.34 and 2 at 3.97 to 4.01 Å)"}, "lowest_mixture_of_other_formulas": [{"formula": "Tl2TcCl6", "space_group": "Fm-3m", "share_of_atoms": 0.667, "formation_energy_eV_per_atom": -1.236, "structure_is_from": "Alexandria"}, {"formula": "Tl2TcI6", "space_group": "Fm-3m", "share_of_atoms": 0.333, "formation_energy_eV_per_atom": -0.447, "structure_is_from": "our own calculations"}], "energy_above_that_mixture_meV_per_atom": 6}, "structure": {"cell": {"a": 12.797, "b": 7.064, "c": 7.185, "beta": 124.39}, "sites": [["Tl", "4i", 0.2497, 0, 0.7949], ["Tc", "2a", 0, 0, 0], ["I", "4i", 0.2563, 0, 0.3109], ["Cl", "8j", 0.0228, 0.2352, 0.7925]], "relaxed_in": "r²SCAN+rVV10", "before_relaxation": {"source": "a calculated one from the Alexandria database", "space_group": "C2/m", "cell": {"a": 13.078, "b": 7.291, "c": 7.46, "beta": 122.94}, "sites": [["Tl", "4i", 0.2549, 0, 0.8068], ["Tc", "2a", 0, 0, 0], ["I", "4i", 0.2461, 0, 0.3099], ["Cl", "8j", 0.0324, 0.2296, 0.8104]]}}, "notes_on_the_results": {"notes": ["Through its 4 I and 8 Cl, Tl shares faces with 6 Tl and 4 Tc, and corners with 12 Tl. Through its 2 I and 4 Cl, Tc shares faces with 8 Tl."], "on_the_method": {"known_error": "On compounds with a large volume per atom in our tests, it missed measured formation enthalpies by 0.06 eV per atom and volumes by 1.7% on average. Its competing phases and elements may have used any of our builds. Put on one zero, their energies agreed within 0.13 meV per atom in nine of ten, but about one magnetic run in fifty ended in another state."}}, "run_times": {"relaxation_and_ground_state": ["The learned potential PET-MAD, first guess at the structure, which DFT may not use (9 atoms): 14 s on 4 vCPUs (AMD EPYC).", "Our DFT code, r²SCAN+rVV10 single point, 5 runs (9 atoms, 48 k-points): from 10 s (light settings) to 26 s (spin-polarised) on 4 vCPUs (Intel Xeon), summing to 90 s.", "Our DFT code, r²SCAN+rVV10 single point, 5 runs (18 atoms, 24 k-points, spin-polarised, light settings): 9 to 16 s each on 16 vCPUs (Intel Xeon), summing to 62 s.", "Our DFT code, r²SCAN+rVV10 relaxation, 3 runs (spin-polarised): from 21 s (9 atoms, 144 k-points, 2 steps) to 73 s (18 atoms, 72 k-points, 4 steps) on 16 vCPUs (Intel Xeon), summing to 1.9 min.", "Our DFT code, r²SCAN+rVV10 single point with band energies, 4 runs (18 atoms, spin-polarised): from 10 s (12 k-points, bands at 14 k-points) to 74 s (72 k-points, bands at 73 k-points) on 16 vCPUs, summing to 2.7 min.", "Our DFT code, r²SCAN+rVV10+SOC single point with band energies (18 atoms, 12 k-points, bands at 14 k-points): 84 s on 16 vCPUs (Intel Xeon).", "Together these used 2.0 vCPU-hours."]}}